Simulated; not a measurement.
{"material": "amorphous Ti₀.₆La₀.₄O₁.₃₁N₀.₃₃ on 4H-SiC", "family": "amorphous insulators on GaN and silicon carbide", "design": {"channel": "4H-SiC", "host": "Ti", "guest": "La", "share": 0.4, "nitrogen": 0.2}, "what": "one periodic stack of amorphous Ti₀.₆La₀.₄O₁.₃₁N₀.₃₃ and 4H-SiC(0001), with two interfaces", "formula": "La14Ti21C120H24N14O54Si120", "method": "Quenched from the melt with the learned potential PET-MAD, and partly relaxed in r²SCAN with the channel's inner planes held. The barriers use this stack's line-up, HSE06 edges for the channel, and dielectric-dependent PBE0 edges for the vibrating glass. The channel is two mirrored halves, whose backs are capped with hydrogen and face each other across a gap.", "check_against_measurements": {"summary": "Barriers for holes were compared with 18 photoemission values from three groups, mostly of simple oxides on GaN. A change of insulator within one group's values was 0.63 eV off, against 1.03 eV for predicting no change, but among the metal oxides alone it was hardly better than predicting no change. Barriers for electrons failed the same check (1.6 eV off, no better than no change), and oxynitrides, the interface's own dipole and the other properties are unchecked.", "properties": {"barrier for holes": {"bar": "missed, with an error in a change of 0.63 eV, where 0.5 was allowed and predicting no change gives 1.03", "least_change_taken_as_resolved": "0.65 eV"}}, "failed": {"barrier for electrons": "an error in a change of 1.63 eV, against a bar of 0.50 and 1.60 for predicting no change"}}, "known_limit": "Against 12 measured cases on GaN and SiC, ten of this method's conduction edges were within about 0.8 eV, as often high as low. MgO's was about 3 eV too low, and that of an oxide of Al and Ti 1.5 eV too high. So a change in the barrier for electrons between insulators was no better than predicting none.", "caveats": ["By our own rule, a cell is partly crystallised if its cations' strongest Bragg peak is over half a perfect crystal's. Glassy ones have 0.15 to 0.4 of it, and some lie between.", "The hybrid's gaps of these glasses can miss those of real films by about 2 eV either way. Silica's is 9.9 eV against a measured 8.9 (Afanas'ev and Stesmans, 2000), and MgO's barriers on GaN are 2.3 eV for holes and 0.1 for electrons, against a measured 1.2 and 2.8 (Supardan and colleagues, 2019)."], "quench_ps": 13.8, "partly_crystallised": false, "strongest_bragg_peak_of_the_cations": 0.39, "barriers_ev": {"electrons": 0.033, "holes": 0.855}, "r2scan_gap_at_one_k_point_ev": 1.453, "largest_force_left_ev_angstrom": 0.421, "structure_from_learned_potential": {"lattice_angstrom": [[9.228, 5.328, 0.0], [-9.228, 5.328, 0.0], [0.0, 0.0, 44.008]], "sites_fractional": [["Si", 0.0034, 0.5036, 0.6224], ["Si", 0.1624, 0.8338, 0.623], ["Si", 0.0006, 0.005, 0.6249], ["Si", 0.1694, 0.3376, 0.6222], ["Si", 0.3356, 0.6693, 0.6225], ["Si", 0.3334, 0.1738, 0.6229], ["Si", 0.4992, 0.5019, 0.6236], ["Si", 0.6661, 0.8343, 0.6236], ["Si", 0.4971, 0.9995, 0.6196], ["Si", 0.6667, 0.3309, 0.6245], ["Si", 0.8329, 0.6641, 0.6257], ["Si", 0.8387, 0.1711, 0.623], ["C", 0.1684, 0.6705, 0.6086], ["C", 0.3298, 0.0026, 0.6083], ["C", 0.1654, 0.1685, 0.6086], ["C", 0.3352, 0.5024, 0.6078], ["C", 0.5015, 0.8344, 0.6079], ["C", 0.5027, 0.3368, 0.6093], ["C", 0.6678, 0.6678, 0.6101], ["C", 0.8335, 0.0013, 0.6096], ["C", 0.6684, 0.1667, 0.6088], ["C", 0.8334, 0.4995, 0.6096], ["C", 0.9964, 0.8346, 0.6101], ["C", 0.002, 0.3365, 0.6082], ["Si", 0.1668, 0.6674, 0.5656], ["Si", 0.332, 0.0004, 0.5654], ["Si", 0.1662, 0.1666, 0.5657], ["Si", 0.3338, 0.5003, 0.5654], ["Si", 0.5004, 0.833, 0.5652], ["Si", 0.5006, 0.3342, 0.5659], ["Si", 0.667, 0.6667, 0.5663], ["Si", 0.8333, 1.0, 0.566], ["Si", 0.6675, 0.1672, 0.5655], ["Si", 0.8331, 0.5, 0.5662], ["Si", 0.9989, 0.8336, 0.5663], ["Si", 0.0003, 0.3339, 0.5654], ["C", 0.1667, 0.5, 0.5513], ["C", 0.3333, 0.8333, 0.5513], ["C", 0.1667, 1.0, 0.5513], ["C", 0.3333, 0.3333, 0.5513], ["C", 0.5, 0.6667, 0.5513], ["C", 0.5, 0.1667, 0.5513], ["C", 0.6667, 0.5, 0.5513], ["C", 0.8333, 0.8333, 0.5513], ["C", 0.6667, 1.0, 0.5513], ["C", 0.8333, 0.3333, 0.5513], ["C", 0.0, 0.6667, 0.5513], ["C", 0.0, 0.1667, 0.5513], ["Si", 0.1667, 0.5, 0.5083], ["Si", 0.3333, 0.8333, 0.5083], ["Si", 0.1667, 1.0, 0.5083], ["Si", 0.3333, 0.3333, 0.5083], ["Si", 0.5, 0.6667, 0.5083], ["Si", 0.5, 0.1667, 0.5083], ["Si", 0.6667, 0.5, 0.5083], ["Si", 0.8333, 0.8333, 0.5083], ["Si", 0.6667, 1.0, 0.5083], ["Si", 0.8333, 0.3333, 0.5083], ["Si", 0.0, 0.6667, 0.5083], ["Si", 0.0, 0.1667, 0.5083], ["C", 0.1667, 0.6667, 0.494], ["C", 0.3333, 0.0, 0.494], ["C", 0.1667, 0.1667, 0.494], ["C", 0.3333, 0.5, 0.494], ["C", 0.5, 0.8333, 0.494], ["C", 0.5, 0.3333, 0.494], ["C", 0.6667, 0.6667, 0.494], ["C", 0.8333, 0.0, 0.494], ["C", 0.6667, 0.1667, 0.494], ["C", 0.8333, 0.5, 0.494], ["C", 0.0, 0.8333, 0.494], ["C", 0.0, 0.3333, 0.494], ["Si", 0.1667, 0.6667, 0.4511], ["Si", 0.3333, 0.0, 0.4511], ["Si", 0.1667, 0.1667, 0.4511], ["Si", 0.3333, 0.5, 0.4511], ["Si", 0.5, 0.8333, 0.4511], ["Si", 0.5, 0.3333, 0.4511], ["Si", 0.6667, 0.6667, 0.4511], ["Si", 0.8333, 0.0, 0.4511], ["Si", 0.6667, 0.1667, 0.4511], ["Si", 0.8333, 0.5, 0.4511], ["Si", 0.0, 0.8333, 0.4511], ["Si", 0.0, 0.3333, 0.4511], ["C", 1.0, 0.5, 0.4369], ["C", 0.1667, 0.8333, 0.4369], ["C", 0.0, 0.0, 0.4369], ["C", 0.1667, 0.3333, 0.4369], ["C", 0.3333, 0.6667, 0.4369], ["C", 0.3333, 0.1667, 0.4369], ["C", 0.5, 0.5, 0.4369], ["C", 0.6667, 0.8333, 0.4369], ["C", 0.5, 1.0, 0.4369], ["C", 0.6667, 0.3333, 0.4369], ["C", 0.8333, 0.6667, 0.4369], ["C", 0.8333, 0.1667, 0.4369], ["Si", 1.0, 0.5, 0.3939], ["Si", 0.1667, 0.8333, 0.3939], ["Si", 0.0, 0.0, 0.3939], ["Si", 0.1667, 0.3333, 0.3939], ["Si", 0.3333, 0.6667, 0.3939], ["Si", 0.3333, 0.1667, 0.3939], ["Si", 0.5, 0.5, 0.3939], ["Si", 0.6667, 0.8333, 0.3939], ["Si", 0.5, 1.0, 0.3939], ["Si", 0.6667, 0.3333, 0.3939], ["Si", 0.8333, 0.6667, 0.3939], ["Si", 0.8333, 0.1667, 0.3939], ["C", 0.1667, 0.6667, 0.3795], ["C", 0.3333, 0.0, 0.3795], ["C", 0.1667, 0.1667, 0.3795], ["C", 0.3333, 0.5, 0.3795], ["C", 0.5, 0.8333, 0.3795], ["C", 0.5, 0.3333, 0.3795], ["C", 0.6667, 0.6667, 0.3795], ["C", 0.8333, 0.0, 0.3795], ["C", 0.6667, 0.1667, 0.3795], ["C", 0.8333, 0.5, 0.3795], ["C", 0.0, 0.8333, 0.3795], ["C", 0.0, 0.3333, 0.3795], ["H", 0.1667, 0.6667, 0.3552], ["H", 0.3333, 0.0, 0.3552], ["H", 0.1667, 0.1667, 0.3552], ["H", 0.3333, 0.5, 0.3552], ["H", 0.5, 0.8333, 0.3552], ["H", 0.5, 0.3333, 0.3552], ["H", 0.6667, 0.6667, 0.3552], ["H", 0.8333, 0.0, 0.3552], ["H", 0.6667, 0.1667, 0.3552], ["H", 0.8333, 0.5, 0.3552], ["H", 0.0, 0.8333, 0.3552], ["H", 0.0, 0.3333, 0.3552], ["Si", 0.0031, 0.5047, 0.999], ["Si", 0.1663, 0.8337, 0.9995], ["Si", 0.0015, 0.0031, 0.0022], ["Si", 0.1701, 0.3343, 0.9993], ["Si", 0.3325, 0.6666, 0.9996], ["Si", 0.3347, 0.1679, 0.0007], ["Si", 0.5011, 0.5026, 0.9991], ["Si", 0.6679, 0.8364, 0.0007], ["Si", 0.5012, 0.0003, 0.0004], ["Si", 0.668, 0.3339, 0.0003], ["Si", 0.8343, 0.6706, 0.0017], ["Si", 0.8328, 0.1678, 0.0007], ["C", 0.1664, 0.6683, 0.0142], ["C", 0.3336, 0.9998, 0.0137], ["C", 0.1692, 0.1691, 0.0151], ["C", 0.3344, 0.5005, 0.0139], ["C", 0.5001, 0.8343, 0.0143], ["C", 0.5019, 0.3354, 0.0137], ["C", 0.6671, 0.668, 0.0144], ["C", 0.8343, 0.003, 0.0152], ["C", 0.6663, 0.1676, 0.0149], ["C", 0.8348, 0.5021, 0.0135], ["C", 0.0015, 0.8349, 0.015], ["C", 0.0023, 0.3366, 0.0127], ["Si", 0.1664, 0.6668, 0.0571], ["Si", 0.3332, 0.9996, 0.0571], ["Si", 0.1674, 0.1675, 0.0576], ["Si", 0.3335, 0.4999, 0.0569], ["Si", 0.4999, 0.8335, 0.0572], ["Si", 0.5002, 0.3338, 0.057], ["Si", 0.6665, 0.6667, 0.0574], ["Si", 0.8333, 0.0006, 0.0577], ["Si", 0.6662, 0.1665, 0.0575], ["Si", 0.8337, 0.5004, 0.0572], ["Si", 0.0003, 0.8334, 0.0577], ["Si", 0.0009, 0.3344, 0.0567], ["C", 0.1667, 0.5, 0.0714], ["C", 0.3333, 0.8333, 0.0714], ["C", 0.1667, 1.0, 0.0714], ["C", 0.3333, 0.3333, 0.0714], ["C", 0.5, 0.6667, 0.0714], ["C", 0.5, 0.1667, 0.0714], ["C", 0.6667, 0.5, 0.0714], ["C", 0.8333, 0.8333, 0.0714], ["C", 0.6667, 1.0, 0.0714], ["C", 0.8333, 0.3333, 0.0714], ["C", 0.0, 0.6667, 0.0714], ["C", 0.0, 0.1667, 0.0714], ["Si", 0.1667, 0.5, 0.1144], ["Si", 0.3333, 0.8333, 0.1144], ["Si", 0.1667, 1.0, 0.1144], ["Si", 0.3333, 0.3333, 0.1144], ["Si", 0.5, 0.6667, 0.1144], ["Si", 0.5, 0.1667, 0.1144], ["Si", 0.6667, 0.5, 0.1144], ["Si", 0.8333, 0.8333, 0.1144], ["Si", 0.6667, 1.0, 0.1144], ["Si", 0.8333, 0.3333, 0.1144], ["Si", 0.0, 0.6667, 0.1144], ["Si", 0.0, 0.1667, 0.1144], ["C", 0.1667, 0.6667, 0.1288], ["C", 0.3333, 0.0, 0.1288], ["C", 0.1667, 0.1667, 0.1288], ["C", 0.3333, 0.5, 0.1288], ["C", 0.5, 0.8333, 0.1288], ["C", 0.5, 0.3333, 0.1288], ["C", 0.6667, 0.6667, 0.1288], ["C", 0.8333, 0.0, 0.1288], ["C", 0.6667, 0.1667, 0.1288], ["C", 0.8333, 0.5, 0.1288], ["C", 0.0, 0.8333, 0.1288], ["C", 0.0, 0.3333, 0.1288], ["Si", 0.1667, 0.6667, 0.1717], ["Si", 0.3333, 0.0, 0.1717], ["Si", 0.1667, 0.1667, 0.1717], ["Si", 0.3333, 0.5, 0.1717], ["Si", 0.5, 0.8333, 0.1717], ["Si", 0.5, 0.3333, 0.1717], ["Si", 0.6667, 0.6667, 0.1717], ["Si", 0.8333, 0.0, 0.1717], ["Si", 0.6667, 0.1667, 0.1717], ["Si", 0.8333, 0.5, 0.1717], ["Si", 0.0, 0.8333, 0.1717], ["Si", 0.0, 0.3333, 0.1717], ["C", 1.0, 0.5, 0.1858], ["C", 0.1667, 0.8333, 0.1858], ["C", 0.0, 0.0, 0.1858], ["C", 0.1667, 0.3333, 0.1858], ["C", 0.3333, 0.6667, 0.1858], ["C", 0.3333, 0.1667, 0.1858], ["C", 0.5, 0.5, 0.1858], ["C", 0.6667, 0.8333, 0.1858], ["C", 0.5, 1.0, 0.1858], ["C", 0.6667, 0.3333, 0.1858], ["C", 0.8333, 0.6667, 0.1858], ["C", 0.8333, 0.1667, 0.1858], ["Si", 1.0, 0.5, 0.2289], ["Si", 0.1667, 0.8333, 0.2289], ["Si", 0.0, 0.0, 0.2289], ["Si", 0.1667, 0.3333, 0.2289], ["Si", 0.3333, 0.6667, 0.2289], ["Si", 0.3333, 0.1667, 0.2289], ["Si", 0.5, 0.5, 0.2289], ["Si", 0.6667, 0.8333, 0.2289], ["Si", 0.5, 1.0, 0.2289], ["Si", 0.6667, 0.3333, 0.2289], ["Si", 0.8333, 0.6667, 0.2289], ["Si", 0.8333, 0.1667, 0.2289], ["C", 0.1667, 0.6667, 0.2432], ["C", 0.3333, 0.0, 0.2432], ["C", 0.1667, 0.1667, 0.2432], ["C", 0.3333, 0.5, 0.2432], ["C", 0.5, 0.8333, 0.2432], ["C", 0.5, 0.3333, 0.2432], ["C", 0.6667, 0.6667, 0.2432], ["C", 0.8333, 0.0, 0.2432], ["C", 0.6667, 0.1667, 0.2432], ["C", 0.8333, 0.5, 0.2432], ["C", 0.0, 0.8333, 0.2432], ["C", 0.0, 0.3333, 0.2432], ["H", 0.1667, 0.6667, 0.2675], ["H", 0.3333, 0.0, 0.2675], ["H", 0.1667, 0.1667, 0.2675], ["H", 0.3333, 0.5, 0.2675], ["H", 0.5, 0.8333, 0.2675], ["H", 0.5, 0.3333, 0.2675], ["H", 0.6667, 0.6667, 0.2675], ["H", 0.8333, 0.0, 0.2675], ["H", 0.6667, 0.1667, 0.2675], ["H", 0.8333, 0.5, 0.2675], ["H", 0.0, 0.8333, 0.2675], ["H", 0.0, 0.3333, 0.2675], ["O", 0.3344, 0.5139, 0.7087], ["Ti", 0.0672, 0.7242, 0.7518], ["Ti", 0.1505, 0.1508, 0.9418], ["O", 0.3285, 0.1634, 0.9632], ["La", 0.8774, 0.8222, 0.7023], ["La", 0.5618, 0.415, 0.9218], ["N", 0.001, 0.0036, 0.9631], ["La", 0.5694, 0.5611, 0.7611], ["O", 0.1579, 0.8297, 0.9619], ["O", 0.308, 0.3491, 0.8587], ["O", 0.865, 0.7234, 0.8552], ["Ti", 0.1817, 0.5058, 0.6802], ["N", 0.6779, 0.8379, 0.9622], ["O", 0.0712, 0.7505, 0.9039], ["O", 0.0618, 0.1605, 0.9077], ["O", 0.8545, 0.178, 0.6605], ["O", 0.7654, 0.8402, 0.7658], ["O", 0.9577, 0.2405, 0.8559], ["O", 0.6344, 0.6622, 0.7129], ["N", 0.3363, 0.1813, 0.6624], ["Ti", 0.5027, 0.6809, 0.6877], ["O", 0.5087, 0.5061, 0.9621], ["O", 0.7294, 0.0849, 0.7888], ["Ti", 0.6883, 0.7658, 0.8622], ["O", 0.4821, 0.0688, 0.8321], ["N", 0.1722, 0.3435, 0.6613], ["O", 0.1751, 0.2145, 0.7135], ["Ti", 0.3448, 0.0046, 0.9319], ["O", 0.6698, 0.3158, 0.6613], ["La", 0.0251, 0.3527, 0.9001], ["O", 0.0076, 0.1061, 0.7776], ["O", 0.1712, 0.3174, 0.9619], ["La", 0.4573, 0.2708, 0.8302], ["N", 0.2735, 0.5854, 0.8889], ["O", 0.8469, 0.6874, 0.9627], ["O", 0.5413, 0.588, 0.8909], ["O", 0.0741, 0.8979, 0.7454], ["N", 0.2025, 0.0319, 0.8234], ["Ti", 0.1117, 0.5934, 0.8201], ["Ti", 0.3795, 0.7986, 0.7471], ["Ti", 0.2164, 0.7184, 0.88], ["O", 0.2222, 0.052, 0.9135], ["N", 0.0317, 0.5627, 0.8599], ["Ti", 0.3262, 0.0073, 0.6748], ["O", 0.5986, 0.8623, 0.8752], ["O", 0.0255, 0.3648, 0.71], ["O", 0.8163, 0.1693, 0.9637], ["O", 0.1623, 0.8439, 0.6607], ["O", 0.5056, 0.0088, 0.9621], ["O", 0.688, 0.2034, 0.7344], ["La", 0.2858, 0.1342, 0.7504], ["O", 0.6557, 0.8291, 0.6617], ["O", 0.8144, 0.8368, 0.9035], ["Ti", 0.9817, 0.6566, 0.9383], ["O", 0.9975, 0.0201, 0.6626], ["O", 0.7696, 0.5992, 0.7933], ["Ti", 0.3772, 0.5422, 0.8573], ["N", 0.3417, 0.6633, 0.6612], ["Ti", 0.8582, 0.5579, 0.8688], ["La", 0.6535, 0.0548, 0.6937], ["O", 0.6748, 0.33, 0.9625], ["La", 0.0445, 0.9628, 0.8757], ["Ti", 0.0104, 0.1834, 0.6904], ["La", 0.1146, 0.2576, 0.8196], ["Ti", 0.8312, 0.0283, 0.76], ["O", 0.832, 0.9357, 0.8415], ["La", 0.9387, 0.8457, 0.8008], ["O", 0.3267, 0.663, 0.9635], ["N", 0.107, 0.7418, 0.7955], ["La", 0.4797, 0.7372, 0.924], ["O", 0.2831, 0.7849, 0.8421], ["O", 0.3262, 0.3432, 0.7829], ["O", 0.4584, 0.3459, 0.7213], ["O", 0.0198, 0.5103, 0.66], ["O", 0.8366, 0.655, 0.6628], ["N", 0.7207, 0.4066, 0.8453], ["O", 0.5042, 0.8253, 0.7147], ["Ti", 0.6014, 0.1357, 0.7711], ["O", 0.5514, 0.6402, 0.8344], ["Ti", 0.8328, 0.8514, 0.9439], ["Ti", 0.3004, 0.9291, 0.8129], ["O", 0.0035, 0.5226, 0.9608], ["La", 0.8337, 0.4402, 0.698], ["Ti", 0.674, 0.1748, 0.9397], ["O", 0.4781, 0.9916, 0.6569], ["Ti", 0.7819, 0.4414, 0.8033], ["O", 0.7647, 0.1952, 0.905], ["O", 0.4031, 0.6622, 0.7669], ["O", 0.8877, 0.6184, 0.7335], ["O", 0.3505, 0.8679, 0.9086], ["O", 0.82, 0.522, 0.912], ["O", 0.9644, 0.4365, 0.7979], ["La", 0.705, 0.0845, 0.8496], ["O", 0.4893, 0.5024, 0.6614], ["N", 0.1913, 0.6692, 0.7345], ["N", 0.6065, 0.3029, 0.7862], ["N", 0.404, 0.9674, 0.7726], ["La", 0.1864, 0.4453, 0.7525], ["O", 0.5081, 0.1657, 0.9175], ["Ti", 0.3542, 0.3381, 0.6884], ["N", 0.8644, 0.0509, 0.7174], ["O", 0.2384, 0.5162, 0.8243], ["O", 0.3683, 0.017, 0.713]]}, "structure_after_r2scan": {"lattice_angstrom": [[9.228, 5.328, 0.0], [-9.228, 5.328, 0.0], [0.0, 0.0, 44.008]], "sites_fractional": [["Si", 0.0043, 0.5026, 0.6213], ["Si", 0.1627, 0.8325, 0.6225], ["Si", 0.9997, 0.0033, 0.6245], ["Si", 0.1687, 0.3357, 0.6217], ["Si", 0.3347, 0.6673, 0.6221], ["Si", 0.3329, 0.1721, 0.6224], ["Si", 0.4986, 0.5002, 0.6232], ["Si", 0.6653, 0.8334, 0.6234], ["Si", 0.4979, 0.9989, 0.6194], ["Si", 0.6663, 0.3296, 0.624], ["Si", 0.8339, 0.665, 0.6251], ["Si", 0.8367, 0.1688, 0.6227], ["C", 0.1685, 0.67, 0.6079], ["C", 0.3305, 0.0015, 0.6081], ["C", 0.1649, 0.1668, 0.6083], ["C", 0.3348, 0.501, 0.6074], ["C", 0.501, 0.8335, 0.6077], ["C", 0.5024, 0.3356, 0.609], ["C", 0.6675, 0.6669, 0.61], ["C", 0.8327, 0.9998, 0.6093], ["C", 0.668, 0.1659, 0.6084], ["C", 0.8335, 0.4992, 0.6095], ["C", 0.9972, 0.8343, 0.6098], ["C", 0.001, 0.3346, 0.6078], ["Si", 0.1671, 0.6674, 0.5653], ["Si", 0.3321, 0.0003, 0.5653], ["Si", 0.1661, 0.1664, 0.5656], ["Si", 0.3336, 0.5, 0.5653], ["Si", 0.5003, 0.8328, 0.5652], ["Si", 0.5006, 0.334, 0.5659], ["Si", 0.667, 0.6666, 0.5663], ["Si", 0.8331, 0.9996, 0.566], ["Si", 0.6675, 0.1669, 0.5655], ["Si", 0.833, 0.4998, 0.5661], ["Si", 0.999, 0.8335, 0.5662], ["Si", 0.0001, 0.3333, 0.5653], ["C", 0.1667, 0.5, 0.5513], ["C", 0.3333, 0.8333, 0.5513], ["C", 0.1667, 1.0, 0.5513], ["C", 0.3333, 0.3333, 0.5513], ["C", 0.5, 0.6667, 0.5513], ["C", 0.5, 0.1667, 0.5513], ["C", 0.6667, 0.5, 0.5513], ["C", 0.8333, 0.8333, 0.5513], ["C", 0.6667, 1.0, 0.5513], ["C", 0.8333, 0.3333, 0.5513], ["C", 0.0, 0.6667, 0.5513], ["C", 0.0, 0.1667, 0.5513], ["Si", 0.1667, 0.5, 0.5083], ["Si", 0.3333, 0.8333, 0.5083], ["Si", 0.1667, 1.0, 0.5083], ["Si", 0.3333, 0.3333, 0.5083], ["Si", 0.5, 0.6667, 0.5083], ["Si", 0.5, 0.1667, 0.5083], ["Si", 0.6667, 0.5, 0.5083], ["Si", 0.8333, 0.8333, 0.5083], ["Si", 0.6667, 1.0, 0.5083], ["Si", 0.8333, 0.3333, 0.5083], ["Si", 0.0, 0.6667, 0.5083], ["Si", 0.0, 0.1667, 0.5083], ["C", 0.1667, 0.6667, 0.494], ["C", 0.3333, 0.0, 0.494], ["C", 0.1667, 0.1667, 0.494], ["C", 0.3333, 0.5, 0.494], ["C", 0.5, 0.8333, 0.494], ["C", 0.5, 0.3333, 0.494], ["C", 0.6667, 0.6667, 0.494], ["C", 0.8333, 0.0, 0.494], ["C", 0.6667, 0.1667, 0.494], ["C", 0.8333, 0.5, 0.494], ["C", 0.0, 0.8333, 0.494], ["C", 0.0, 0.3333, 0.494], ["Si", 0.1667, 0.6667, 0.4511], ["Si", 0.3333, 0.0, 0.4511], ["Si", 0.1667, 0.1667, 0.4511], ["Si", 0.3333, 0.5, 0.4511], ["Si", 0.5, 0.8333, 0.4511], ["Si", 0.5, 0.3333, 0.4511], ["Si", 0.6667, 0.6667, 0.4511], ["Si", 0.8333, 0.0, 0.4511], ["Si", 0.6667, 0.1667, 0.4511], ["Si", 0.8333, 0.5, 0.4511], ["Si", 0.0, 0.8333, 0.4511], ["Si", 0.0, 0.3333, 0.4511], ["C", 1.0, 0.5, 0.4369], ["C", 0.1667, 0.8333, 0.4369], ["C", 0.0, 0.0, 0.4369], ["C", 0.1667, 0.3333, 0.4369], ["C", 0.3333, 0.6667, 0.4369], ["C", 0.3333, 0.1667, 0.4369], ["C", 0.5, 0.5, 0.4369], ["C", 0.6667, 0.8333, 0.4369], ["C", 0.5, 1.0, 0.4369], ["C", 0.6667, 0.3333, 0.4369], ["C", 0.8333, 0.6667, 0.4369], ["C", 0.8333, 0.1667, 0.4369], ["Si", 1.0, 0.5, 0.3939], ["Si", 0.1667, 0.8333, 0.3939], ["Si", 0.0, 0.0, 0.3939], ["Si", 0.1667, 0.3333, 0.3939], ["Si", 0.3333, 0.6667, 0.3939], ["Si", 0.3333, 0.1667, 0.3939], ["Si", 0.5, 0.5, 0.3939], ["Si", 0.6667, 0.8333, 0.3939], ["Si", 0.5, 1.0, 0.3939], ["Si", 0.6667, 0.3333, 0.3939], ["Si", 0.8333, 0.6667, 0.3939], ["Si", 0.8333, 0.1667, 0.3939], ["C", 0.1667, 0.6667, 0.3795], ["C", 0.3333, 0.0, 0.3795], ["C", 0.1667, 0.1667, 0.3795], ["C", 0.3333, 0.5, 0.3795], ["C", 0.5, 0.8333, 0.3795], ["C", 0.5, 0.3333, 0.3795], ["C", 0.6667, 0.6667, 0.3795], ["C", 0.8333, 0.0, 0.3795], ["C", 0.6667, 0.1667, 0.3795], ["C", 0.8333, 0.5, 0.3795], ["C", 0.0, 0.8333, 0.3795], ["C", 0.0, 0.3333, 0.3795], ["H", 0.1667, 0.6667, 0.3552], ["H", 0.3333, 0.0, 0.3552], ["H", 0.1667, 0.1667, 0.3552], ["H", 0.3333, 0.5, 0.3552], ["H", 0.5, 0.8333, 0.3552], ["H", 0.5, 0.3333, 0.3552], ["H", 0.6667, 0.6667, 0.3552], ["H", 0.8333, 0.0, 0.3552], ["H", 0.6667, 0.1667, 0.3552], ["H", 0.8333, 0.5, 0.3552], ["H", 0.0, 0.8333, 0.3552], ["H", 0.0, 0.3333, 0.3552], ["Si", 0.0014, 0.5024, 0.9989], ["Si", 0.1677, 0.8341, 0.9994], ["Si", 0.9998, 0.0005, 0.002], ["Si", 0.1675, 0.3319, 0.9983], ["Si", 0.3295, 0.6642, 0.9996], ["Si", 0.3342, 0.1681, 0.0003], ["Si", 0.4996, 0.502, 0.9989], ["Si", 0.6662, 0.8347, 0.0002], ["Si", 0.4991, 0.9977, 0.0007], ["Si", 0.6659, 0.3319, 0.0004], ["Si", 0.8333, 0.6683, 0.0018], ["Si", 0.8318, 0.1665, 0.0002], ["C", 0.1646, 0.6669, 0.0141], ["C", 0.3335, 0.0005, 0.0139], ["C", 0.1678, 0.1677, 0.0147], ["C", 0.3321, 0.4982, 0.0136], ["C", 0.4982, 0.8318, 0.0143], ["C", 0.5009, 0.3352, 0.0137], ["C", 0.6663, 0.6669, 0.0143], ["C", 0.833, 0.0018, 0.0149], ["C", 0.6654, 0.1659, 0.0147], ["C", 0.8333, 0.5, 0.0135], ["C", 0.0008, 0.833, 0.0148], ["C", 0.0012, 0.335, 0.0125], ["Si", 0.166, 0.6665, 0.0569], ["Si", 0.333, 0.9996, 0.0571], ["Si", 0.1671, 0.1673, 0.0573], ["Si", 0.3329, 0.4992, 0.0567], ["Si", 0.4997, 0.833, 0.0571], ["Si", 0.5, 0.3337, 0.057], ["Si", 0.6662, 0.6665, 0.0572], ["Si", 0.833, 0.0004, 0.0574], ["Si", 0.6661, 0.1662, 0.0574], ["Si", 0.8335, 0.5, 0.0571], ["Si", 0.0004, 0.8331, 0.0575], ["Si", 0.0008, 0.334, 0.0565], ["C", 0.1667, 0.5, 0.0714], ["C", 0.3333, 0.8333, 0.0714], ["C", 0.1667, 1.0, 0.0714], ["C", 0.3333, 0.3333, 0.0714], ["C", 0.5, 0.6667, 0.0714], ["C", 0.5, 0.1667, 0.0714], ["C", 0.6667, 0.5, 0.0714], ["C", 0.8333, 0.8333, 0.0714], ["C", 0.6667, 1.0, 0.0714], ["C", 0.8333, 0.3333, 0.0714], ["C", 0.0, 0.6667, 0.0714], ["C", 0.0, 0.1667, 0.0714], ["Si", 0.1667, 0.5, 0.1144], ["Si", 0.3333, 0.8333, 0.1144], ["Si", 0.1667, 1.0, 0.1144], ["Si", 0.3333, 0.3333, 0.1144], ["Si", 0.5, 0.6667, 0.1144], ["Si", 0.5, 0.1667, 0.1144], ["Si", 0.6667, 0.5, 0.1144], ["Si", 0.8333, 0.8333, 0.1144], ["Si", 0.6667, 1.0, 0.1144], ["Si", 0.8333, 0.3333, 0.1144], ["Si", 0.0, 0.6667, 0.1144], ["Si", 0.0, 0.1667, 0.1144], ["C", 0.1667, 0.6667, 0.1288], ["C", 0.3333, 0.0, 0.1288], ["C", 0.1667, 0.1667, 0.1288], ["C", 0.3333, 0.5, 0.1288], ["C", 0.5, 0.8333, 0.1288], ["C", 0.5, 0.3333, 0.1288], ["C", 0.6667, 0.6667, 0.1288], ["C", 0.8333, 0.0, 0.1288], ["C", 0.6667, 0.1667, 0.1288], ["C", 0.8333, 0.5, 0.1288], ["C", 0.0, 0.8333, 0.1288], ["C", 0.0, 0.3333, 0.1288], ["Si", 0.1667, 0.6667, 0.1717], ["Si", 0.3333, 0.0, 0.1717], ["Si", 0.1667, 0.1667, 0.1717], ["Si", 0.3333, 0.5, 0.1717], ["Si", 0.5, 0.8333, 0.1717], ["Si", 0.5, 0.3333, 0.1717], ["Si", 0.6667, 0.6667, 0.1717], ["Si", 0.8333, 0.0, 0.1717], ["Si", 0.6667, 0.1667, 0.1717], ["Si", 0.8333, 0.5, 0.1717], ["Si", 0.0, 0.8333, 0.1717], ["Si", 0.0, 0.3333, 0.1717], ["C", 1.0, 0.5, 0.1858], ["C", 0.1667, 0.8333, 0.1858], ["C", 0.0, 0.0, 0.1858], ["C", 0.1667, 0.3333, 0.1858], ["C", 0.3333, 0.6667, 0.1858], ["C", 0.3333, 0.1667, 0.1858], ["C", 0.5, 0.5, 0.1858], ["C", 0.6667, 0.8333, 0.1858], ["C", 0.5, 1.0, 0.1858], ["C", 0.6667, 0.3333, 0.1858], ["C", 0.8333, 0.6667, 0.1858], ["C", 0.8333, 0.1667, 0.1858], ["Si", 1.0, 0.5, 0.2289], ["Si", 0.1667, 0.8333, 0.2289], ["Si", 0.0, 0.0, 0.2289], ["Si", 0.1667, 0.3333, 0.2289], ["Si", 0.3333, 0.6667, 0.2289], ["Si", 0.3333, 0.1667, 0.2289], ["Si", 0.5, 0.5, 0.2289], ["Si", 0.6667, 0.8333, 0.2289], ["Si", 0.5, 1.0, 0.2289], ["Si", 0.6667, 0.3333, 0.2289], ["Si", 0.8333, 0.6667, 0.2289], ["Si", 0.8333, 0.1667, 0.2289], ["C", 0.1667, 0.6667, 0.2432], ["C", 0.3333, 0.0, 0.2432], ["C", 0.1667, 0.1667, 0.2432], ["C", 0.3333, 0.5, 0.2432], ["C", 0.5, 0.8333, 0.2432], ["C", 0.5, 0.3333, 0.2432], ["C", 0.6667, 0.6667, 0.2432], ["C", 0.8333, 0.0, 0.2432], ["C", 0.6667, 0.1667, 0.2432], ["C", 0.8333, 0.5, 0.2432], ["C", 0.0, 0.8333, 0.2432], ["C", 0.0, 0.3333, 0.2432], ["H", 0.1667, 0.6667, 0.2675], ["H", 0.3333, 0.0, 0.2675], ["H", 0.1667, 0.1667, 0.2675], ["H", 0.3333, 0.5, 0.2675], ["H", 0.5, 0.8333, 0.2675], ["H", 0.5, 0.3333, 0.2675], ["H", 0.6667, 0.6667, 0.2675], ["H", 0.8333, 0.0, 0.2675], ["H", 0.6667, 0.1667, 0.2675], ["H", 0.8333, 0.5, 0.2675], ["H", 0.0, 0.8333, 0.2675], ["H", 0.0, 0.3333, 0.2675], ["O", 0.3309, 0.5061, 0.7082], ["Ti", 0.0657, 0.7217, 0.7517], ["Ti", 0.1488, 0.14, 0.9417], ["O", 0.3302, 0.1678, 0.9627], ["La", 0.8729, 0.826, 0.7044], ["La", 0.5381, 0.3901, 0.9232], ["N", 0.9977, 0.9957, 0.9629], ["La", 0.5495, 0.5422, 0.7586], ["O", 0.1699, 0.8373, 0.9618], ["O", 0.304, 0.3338, 0.8574], ["O", 0.8442, 0.6919, 0.8545], ["Ti", 0.1826, 0.5013, 0.6807], ["N", 0.6734, 0.8347, 0.9614], ["O", 0.0608, 0.7299, 0.9047], ["O", 0.0642, 0.1477, 0.9068], ["O", 0.8493, 0.1734, 0.6602], ["O", 0.7695, 0.8559, 0.7653], ["O", 0.9454, 0.2304, 0.8588], ["O", 0.6325, 0.6576, 0.7122], ["N", 0.335, 0.1783, 0.6617], ["Ti", 0.5001, 0.6771, 0.6867], ["O", 0.5041, 0.5059, 0.9617], ["O", 0.7209, 0.0649, 0.8008], ["Ti", 0.6793, 0.7471, 0.8639], ["O", 0.4735, 0.0488, 0.8258], ["N", 0.172, 0.3412, 0.6608], ["O", 0.1729, 0.2103, 0.7129], ["Ti", 0.333, 0.9792, 0.9329], ["O", 0.6706, 0.316, 0.6609], ["La", 0.017, 0.3357, 0.9042], ["O", 0.9992, 0.1614, 0.7735], ["O", 0.1641, 0.3096, 0.9607], ["La", 0.4386, 0.2527, 0.827], ["N", 0.2631, 0.5654, 0.8888], ["O", 0.8428, 0.6814, 0.9628], ["O", 0.5345, 0.5699, 0.8906], ["O", 0.0742, 0.8962, 0.7443], ["N", 0.1808, 0.008, 0.823], ["Ti", 0.0941, 0.569, 0.8207], ["Ti", 0.3679, 0.7756, 0.746], ["Ti", 0.2043, 0.697, 0.8804], ["O", 0.2151, 0.033, 0.9143], ["N", 0.0168, 0.5422, 0.8604], ["Ti", 0.3278, 0.0061, 0.6742], ["O", 0.5979, 0.8492, 0.8782], ["O", 0.0164, 0.3589, 0.7084], ["O", 0.8167, 0.1683, 0.9631], ["O", 0.1648, 0.8421, 0.6601], ["O", 0.4999, 0.001, 0.9626], ["O", 0.6802, 0.1093, 0.7468], ["La", 0.2938, 0.1287, 0.749], ["O", 0.6523, 0.8269, 0.6614], ["O", 0.8138, 0.8161, 0.9042], ["Ti", 0.956, 0.6305, 0.9369], ["O", 0.9962, 0.0172, 0.6622], ["O", 0.7434, 0.5692, 0.7921], ["Ti", 0.3661, 0.5245, 0.8566], ["N", 0.3382, 0.6584, 0.6607], ["Ti", 0.8356, 0.5255, 0.8679], ["La", 0.6501, 0.0539, 0.6954], ["O", 0.6673, 0.3243, 0.9626], ["La", 0.037, 0.9382, 0.8759], ["Ti", 0.0043, 0.1758, 0.6887], ["La", 0.0876, 0.2292, 0.822], ["Ti", 0.8146, 0.0432, 0.7591], ["O", 0.8341, 0.9194, 0.8436], ["La", 0.9056, 0.8155, 0.8011], ["O", 0.3183, 0.6576, 0.9636], ["N", 0.0867, 0.7203, 0.796], ["La", 0.4711, 0.7153, 0.9251], ["O", 0.2661, 0.7646, 0.8423], ["O", 0.3267, 0.324, 0.783], ["O", 0.458, 0.3428, 0.7203], ["O", 0.0256, 0.5116, 0.6585], ["O", 0.8407, 0.6585, 0.6625], ["N", 0.7046, 0.3761, 0.8428], ["O", 0.4962, 0.816, 0.7135], ["Ti", 0.5705, 0.0821, 0.7835], ["O", 0.5408, 0.635, 0.8348], ["Ti", 0.8291, 0.8449, 0.9443], ["Ti", 0.2695, 0.8982, 0.8122], ["O", 0.9952, 0.5128, 0.9604], ["La", 0.8448, 0.4669, 0.6929], ["Ti", 0.6653, 0.1668, 0.9407], ["O", 0.4818, 0.9938, 0.6567], ["Ti", 0.7627, 0.4125, 0.8008], ["O", 0.7587, 0.194, 0.906], ["O", 0.3848, 0.6363, 0.7659], ["O", 0.8855, 0.6172, 0.7342], ["O", 0.3425, 0.8504, 0.908], ["O", 0.8008, 0.5011, 0.9119], ["O", 0.951, 0.421, 0.7967], ["La", 0.6948, 0.0746, 0.8539], ["O", 0.4875, 0.4976, 0.6609], ["N", 0.1797, 0.6585, 0.732], ["N", 0.5908, 0.2699, 0.7831], ["N", 0.3721, 0.9291, 0.7725], ["La", 0.1609, 0.4143, 0.752], ["O", 0.5002, 0.148, 0.9176], ["Ti", 0.3479, 0.3332, 0.6878], ["N", 0.8632, 0.0483, 0.7159], ["O", 0.2211, 0.4927, 0.8243], ["O", 0.3834, 0.0245, 0.7119]]}, "definitions": "The barrier for holes is the channel's valence edge less the insulator's, and that for electrons is the insulator's conduction edge less the channel's. By our own rule, the glass's valence edge passes over one filled level for every 20 anions, which in oxides usually puts it 0.2 to 0.7 eV under the highest, and with nitrogen can put it further. Its conduction edge passes over up to as many empty levels that are spread over fewer than ten atoms.", "run_times": ["r²SCAN and HSE06 on the channel's crystal (8 atoms): 8 s on 16 vCPUs (Intel Xeon).", "melt, quench and vibrations of the glass with PET-MAD, 6 runs (100 atoms): 874 to 1,607 s each on 4 vCPUs (Intel Xeon).", "r²SCAN relaxation of the glass in the DFT code, 6 runs (100 atoms): 153 to 764 s each on 16 vCPUs (AMD EPYC, Intel Xeon).", "levels of the glass in the DFT code, once with HSE06 and twice with dielectric-dependent PBE0, 6 runs (100 atoms): 286 to 585 s each on 16 vCPUs (AMD EPYC, Intel Xeon).", "melt and quench of the insulator on the channel with PET-MAD, 10 runs (271 atoms): 593 to 1,262 s each on 16 vCPUs (AMD EPYC, Intel Xeon).", "r²SCAN relaxation of the stack in the DFT code, 10 runs (367 atoms): 201 to 1,029 s each on 16 vCPUs (AMD EPYC, Intel Xeon)."]}